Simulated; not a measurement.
{"formula": "Sc2Ru3Cu", "space_group": "R-3m", "property": "orbital make-up of the electronic states", "method": {"name": "r²SCAN, with Löwdin's projections of the states", "program": "our DFT code", "known_error": "In our tests on 61 crystals, our DFT code and VASP agreed within 0.05 eV on a centre and 1 point on a share nine times in ten, but another choice of orbitals often changes a share by 10 to 60% of itself, and typically moves a centre by 0.1 eV, or by 0.3 for an early metal's d and 0.7 for a metal's p."}, "notes": ["Our DFT code projects the states on free atoms' orbitals, made orthogonal by Löwdin's method, and our own script averages over energy, so counts and shares are approximate.", "A shell's centre is the mean energy of the middle 80% of its filled states, over all its element's atoms, and its marks are the means around their 10% and 90% points. Its count includes its share of the bonds, so a formally empty shell has one too.", "Energies are from the Fermi level, and states are counted down to −12 eV, or −17 for Sc 3d. A shell may have gaps between its marks, so its centre is a mean and needn't be a level. Weight in a distant band can pull a mark far out, and the centre too.", "Densities of states are of both spins, and are converged to about 5%, except beside narrow peaks and in dips. Those at the Fermi level are averaged over about 0.1 eV, so beside a steep edge they take in its tail.", "The rest of the states lies in shells that aren't named, such as most elements' outer s, or in no orbital, as between the atoms. Most metals' empty p shells aren't projected on, so their neighbours' counts and shares take in part of that weight.", "The d shell of Sc is wide enough to take in part of the neighbours' states, so its weight in the filled states and at the Fermi level can be too high."], "caution": "The crystal's structure or ground state is in some doubt; see the notes after the results.", "values": {"filled_shells": {"Sc 3d": {"electrons_per_atom": 1.8, "centre_eV": -2.18, "lower_mark_eV": -4.4, "upper_mark_eV": -0.4}, "Ru 4d": {"electrons_per_atom": 7.4, "centre_eV": -2.77, "lower_mark_eV": -4.8, "upper_mark_eV": -0.7}, "Cu 3d": {"electrons_per_atom": 9.6, "centre_eV": -3.58, "lower_mark_eV": -4.6, "upper_mark_eV": -2.0}}, "states_at_the_fermi_level_per_eV_per_atom": 0.92, "mean_states_per_eV_per_atom_in_ranges_from_the_fermi_level": {"−1.5 to 0 eV": 0.85, "−0.3 to 0 eV": 0.82, "0 to 0.3 eV": 0.75, "0 to 1.5 eV": 0.9}, "shares_at_the_fermi_level_percent": {"Ru 4d": 69, "Sc 3d": 19, "Cu 3d": 3, "the rest": 9}, "states_at_the_fermi_level_per_eV_per_atom_of_its_element": {"Sc 3d": 0.52, "Ru 4d": 1.26, "Cu 3d": 0.17}}, "structure": {"cell": {"a": 5.128, "c": 12.475}, "sites": [["Sc", "6c", 0, 0, 0.3776], ["Ru", "9d", 0.5, 0, 0.5], ["Cu", "3a", 0, 0, 0]], "relaxed_in": "r²SCAN", "starting_structure": "a calculated one from the Alexandria database"}, "ground_state": {"method": "r²SCAN", "program": "our DFT code", "energy_above_hull_meV_per_atom": 55, "magnetic_order": "ferromagnetic", "kind_of_order_is_decided_in_this_method": false}, "notes_on_the_results": {"notes": ["Within 1.5 eV of the Fermi level the density of states, per eV and atom and averaged over about 0.1 eV, is highest (1.24) at +0.90 eV. Within 1.5 eV of the Fermi level it is lowest (0.62) at −0.40 eV.", "The remaining notes are on the crystal's structure and ground state.", "The magnetic order is undecided, since the lowest states are too close to rank with confidence. DFT often gives a metal weak moments that the real one lacks, so this one's may not be real.", "The ground state leaves out spin–orbit coupling, which is strong on Ru, and can change or remove the moments, and with them the order and any gap."]}, "run_times": {"this_property": ["Our DFT code, r²SCAN single point with density of states (6 atoms, 9×9×9 k-mesh, 16×16×16 k-mesh for the density of states, spin-polarised): 33 s on 16 vCPUs (AMD EPYC)."]}}